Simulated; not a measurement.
{"film": "amorphous Ga–Zn oxide (Ga:Zn = 2:1)", "defect": "one added H", "method": "Plane-wave PAW DFT in VASP 6.6.1, with the potentials In_d, Ga_d_GW, Zn, O and H, at 450 eV, in a periodic amorphous cell of about 72 metal atoms, made self-consistent at the one k-point (¼, ¼, ¼). Each run begins with a rough one in PBEsol, which in a charged cell gives a BRMIX warning, as it starts from neutral atoms. Every run is a single point at a structure that r²SCAN relaxed in our DFT code, in a cell that a learned potential had quenched. A defect's structure is a minimum from a search about one site. It needn't be the lowest there, nor its charge the stable one. The cell has one defect for about 100 O, and a uniform background cancels any charge. Its O are matched to the perfect film's by the least movement, which also names any vacant site, and a distance from the defect is from the nearest of that site and its H. The O K edge is the absorption of X-rays by one O's 1s electron, in the dipole approximation, as the mean of three polarisations. The cell is made self-consistent, without spin, with a whole 1s electron or half of one taken from that O and from the cell, in the meta-GGA r²SCAN or LAK. With that density held, the empty levels are found at four special k-points. A line's energy is its level, plus the cost in total energy of the whole hole in the same functional, plus one constant for each method, which puts crystalline ZnO's highest peak at 537.6 eV, the median of seven published spectra, which span 1.1 eV. Lines are Gaussians, 1 eV wide at half height, and there are no vibrations or excitations of a second electron. Everything is for 528 to 548 eV. The edge is where the cross-section first reaches 0.25 Mb, the mean energy is weighted by it, and a peak is a maximum that stands out by 3% of the highest. An initial-state shift is the depth of r²SCAN's 1s level with no hole, less the mean in the perfect cell. For that, the levels of the half of the atoms that lie furthest from the defect are aligned with the perfect cell's. The O is the hydroxyl's, or at a vacancy the one within 4 Å whose level the vacancy changes most, up or down. It's compared with the O at the same site of the perfect film. A film's spectrum would be the mean over all its O. The initial-state shifts aren't corrected for the charged defect's periodic images or background. In, Ga and Zn count as bonded to O within 2.65, 2.35 and 2.5 Å, and to H within 2.45, 2.2 and 2.25, and H to O within 1.3.", "film's_making": "The film is modelled by 8 cubic, periodic and stoichiometric cells of 168 atoms, with no surface and no hydrogen of their own. A learned potential cooled each from a melt, at 10 K/ps from 1,900 to 700 K, at no pressure. r²SCAN relaxed the cells to zero pressure, though a cube keeps a shear stress of about 1 GPa, and aged them: it put a vacancy (neutral, and +2) or a proton at each O, or a hydride beside each metal atom, relaxed, undid that and relaxed again, and kept any form that was over 0.04 eV lower with no O–O or metal–metal bond. A wider search can still find lower ones. A sputtered or ALD film isn't made so, and its structure may differ.", "known_errors": "At three sites in r²SCAN with a whole hole, a 3×3×3 mesh in place of the four k-points changed the cross-section by 1% on average, and moved the edge and peaks by at most 0.1 eV, though a faint peak can come or go. No larger cell was tried, and no second code has repeated a spectrum.", "lab_check": "Six measured peaks of crystalline β-Ga₂O₃, In₂O₃ and Mg(OH)₂ were compared with our nearest ones. On the scale that we had fixed beforehand, from the highest peaks of ZnO and MgO, r²SCAN's with a whole hole were 1.0 eV off on average, or 30% of the peaks' spacing, which misses our bar of 15%. That matched different peaks of MgO, so after seeing the spectra we set the scale here on ZnO alone. On it the miss is 0.5 eV (15%) with a whole hole in either functional, which is no fresh test. Half a hole does as well on the oxides, but gives no separate first peak in the hydroxide. The heights weren't checked, and we found no measured spectrum of a film like these or of a defect.", "series": "O K edges: added H atoms in amorphous Ga–Zn oxide (Ga:Zn = 2:1)", "cell": {"name": "cell 7, site 136", "atoms_with_no_defect": "Ga48 Zn24 O96", "side_Å": 12.9, "film's_density_g/cm³": 5.08}, "charge": "+1", "hydrogen_is": "a hydroxyl", "atoms_within_4_Å_of_the_defect_or_described_below,_by_their_numbers_in_this_cell,_xyz_in_Å": "H 168: 0.00 0.00 0.00; O 124: -0.68 0.45 0.58; O 161: 1.16 -0.66 -0.89; Ga 12: 0.42 0.85 2.08; Zn 56: -1.52 1.51 -1.08; O 136: -0.58 -2.36 0.37; Ga 33: -0.02 -2.06 -1.42; Ga 32: 2.39 -0.76 0.46; Zn 66: -1.70 -1.07 1.64; O 72: 2.15 0.67 1.64; Zn 58: 1.37 0.37 -2.63; O 90: -0.43 2.93 -0.44; O 131: -0.17 -0.66 2.95; O 155: -0.65 1.01 -2.87; O 154: -1.70 -1.54 -2.15; O 98: -3.16 0.57 -0.74; Ga 47: -3.14 -1.25 -1.01; O 76: 2.22 -2.33 1.49; Ga 24: 0.60 -3.36 1.27; O 93: -0.31 2.44 2.76; O 158: 0.62 -1.20 -3.46; O 109: -3.20 -1.95 0.67; O 103: -2.71 0.31 2.73; Ga 4: -1.10 -0.68 -3.72; O 104: 3.95 -0.02 -0.08; Zn 49: -1.05 3.67 1.18", "O": "atom 124", "is": "a hydroxyl's O", "neighbours_(and_how_many_O_each_metal_has)": "Ga at 1.90 Å (4 O), Zn at 2.11 Å (5 O), Zn at 2.14 Å (5 O); H at 1.000 Å", "from_the_defect_Å": 1.0, "in_the_perfect_film": "Ga at 1.80 Å (4 O), Zn at 1.90 Å (4 O), Zn at 1.97 Å (5 O)", "moved_from_there_Å": 0.14, "initial-state_shift_in_r²SCAN_eV": 0.26, "of_which_the_change_from_the_perfect_film_eV": 1.64, "absorption_in_the_perfect_film": {"cross-section_in_Mb_at_every_0.5_eV_from_528_eV": {"r²SCAN, whole hole": "0.00 0.00 0.00 0.00 0.01 0.03 0.08 0.16 0.25 0.34 0.45 0.59 0.74 0.76 0.72 0.78 0.87 0.88 0.89 0.86 0.74 0.70 0.71 0.68 0.64 0.61 0.59 0.58 0.55 0.49 0.43 0.42 0.43 0.43 0.45 0.46 0.46 0.44 0.41 0.38 0.35", "r²SCAN, half a hole": "0.00 0.00 0.00 0.01 0.03 0.06 0.11 0.17 0.22 0.29 0.40 0.56 0.66 0.63 0.64 0.76 0.88 0.98 1.04 0.95 0.86 0.87 0.81 0.76 0.78 0.78 0.77 0.77 0.71 0.61 0.56 0.55 0.54 0.53 0.54 0.55 0.55 0.52 0.49 0.44 0.41", "LAK, whole hole": "0.00 0.00 0.00 0.00 0.01 0.04 0.10 0.17 0.25 0.33 0.44 0.58 0.72 0.75 0.76 0.78 0.80 0.83 0.88 0.83 0.71 0.69 0.69 0.62 0.59 0.58 0.57 0.56 0.54 0.47 0.42 0.43 0.43 0.43 0.44 0.45 0.45 0.43 0.40 0.37 0.34"}, "peaks_in_eV_(and_Mb)": {"r²SCAN, whole hole": "534.2 (0.77), 537.1 (0.89), 545.6 (0.46)", "r²SCAN, half a hole": "534.0 (0.66), 537.0 (1.04)", "LAK, whole hole": "537.1 (0.88), 545.7 (0.45)"}, "edge_eV": {"r²SCAN, whole hole": 531.99, "r²SCAN, half a hole": 532.21, "LAK, whole hole": 532.02}, "mean_energy_eV": {"r²SCAN, whole hole": 539.14, "r²SCAN, half a hole": 539.53, "LAK, whole hole": 539.11}}, "absorption_with_the_defect": {"cross-section_in_Mb_at_every_0.5_eV_from_528_eV": {"r²SCAN, whole hole": "0.00 0.00 0.00 0.00 0.00 0.00 0.00 0.00 0.01 0.03 0.08 0.18 0.28 0.38 0.52 0.69 0.86 0.97 1.01 1.06 1.06 1.02 1.15 1.47 1.70 1.44 1.04 0.74 0.52 0.42 0.37 0.36 0.38 0.36 0.32 0.30 0.29 0.30 0.33 0.36 0.39", "r²SCAN, half a hole": "0.00 0.00 0.00 0.00 0.00 0.00 0.00 0.00 0.02 0.05 0.09 0.15 0.21 0.28 0.39 0.54 0.63 0.68 0.82 0.99 0.97 0.93 0.90 0.83 0.98 1.46 2.00 1.93 1.33 0.87 0.67 0.64 0.59 0.50 0.42 0.38 0.37 0.38 0.40 0.43 0.47", "LAK, whole hole": "0.00 0.00 0.00 0.00 0.00 0.00 0.00 0.00 0.01 0.03 0.08 0.17 0.26 0.35 0.48 0.64 0.81 0.98 1.06 1.04 0.99 0.98 1.15 1.48 1.69 1.44 1.02 0.70 0.50 0.41 0.36 0.36 0.38 0.36 0.33 0.31 0.30 0.30 0.33 0.35 0.38"}, "peaks_in_eV_(and_Mb)": {"r²SCAN, whole hole": "537.7 (1.08), 540.0 (1.70)", "r²SCAN, half a hole": "537.7 (1.00), 541.2 (2.07)", "LAK, whole hole": "537.0 (1.06), 540.0 (1.69)"}, "edge_eV": {"r²SCAN, whole hole": 533.84, "r²SCAN, half a hole": 534.33, "LAK, whole hole": 533.95}, "mean_energy_eV": {"r²SCAN, whole hole": 539.73, "r²SCAN, half a hole": 540.57, "LAK, whole hole": 539.77}}, "change_from_the_perfect_film_eV": {"edge": {"r²SCAN, whole hole": 1.85, "r²SCAN, half a hole": 2.12, "LAK, whole hole": 1.92}, "mean energy": {"r²SCAN, whole hole": 0.59, "r²SCAN, half a hole": 1.03, "LAK, whole hole": 0.66}}, "run_times": ["r²SCAN ground state, with core levels and field gradients, in VASP, 2 runs (168 to 169 atoms): 454 to 568 s each on 16 vCPUs (AMD EPYC).", "r²SCAN single point with a core hole, and its absorption at that density, in VASP, 2 runs (168 to 169 atoms): 1,765 to 2,828 s each on 16 vCPUs (AMD EPYC).", "r²SCAN single point with half a core hole, and its absorption at that density, in VASP, 2 runs (168 to 169 atoms): 1,440 to 1,662 s each on 16 vCPUs (AMD EPYC).", "LAK single point with a core hole, and its absorption at that density, in VASP, 2 runs (168 to 169 atoms): 1,612 to 1,692 s each on 16 vCPUs (Intel Xeon).", "LAK ground state, with core levels and field gradients, in VASP, 2 runs (168 to 169 atoms): 472 to 659 s each on 16 vCPUs (AMD EPYC, Intel Xeon)."]}